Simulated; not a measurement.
{"molecule": "HfCl2(NH3)", "what": "The cross section and rate for the ionisation of amminedichlorohafnium by electrons, with its polarisability, in the gas", "formula": "H3Cl2HfN", "ligands": {"NH3": "ammine"}, "about": "Each species is calculated as one molecule in vacuum, in its lowest form found. Molecules are chosen to fill series, and some have never been made.", "series": ["The ions of MCl2(NH3), in the gas", "The ions of HfClₙ(NH3), in the gas"], "method": {"structure": "The lowest form found of the neutral, a singlet, from starts that the learned potential OrbMol-v2 proposed. It was relaxed in ωB97X-D3(BJ), in PySCF.", "cross_section": "The binary-encounter-Bethe (BEB) model of Kim and Rudd (Phys. Rev. A 50, 3954), a formula with no fitted constant, on the binding and kinetic energies of Hartree–Fock orbitals from PySCF 2.15.1. Those are in def2-TZVP. The level with the largest share (94%) of the orbital that ωB97X-D3(BJ)'s ion lacks is moved to ωB97M-V's vertical ionisation energy, as is any that lies above that, and the others keep Hartree–Fock's energies, which are often too deep. The rates depend strongly on those levels, so they're rougher than the peak. It's the total over all the ions that a collision gives, but leaves out excitation followed by autoionisation. Orbitals of like energies are listed together. Atoms beyond Ne have that basis uncontracted, and SBKJC core potentials, after Huo and Kim (Chem. Phys. Lett. 319, 576). Ionisation from those cores is left out.", "on_G₀W₀'s_levels": "The same sum, on ωB97X-D3(BJ)'s orbitals in that basis, with their binding energies from PySCF's G₀W₀ (density-fitted, by analytic continuation), and with no level moved. Each estimates a band of the photoelectron spectrum, without spin–orbit coupling, though beyond about 20 eV a real band often breaks up into satellites. Levels that DFT puts deeper than 40 eV only keep DFT's energies, and are marked so. A level's make-up is Löwdin's, in the free atoms' orbitals. Each spin has levels of its own, which only roughly stand for the ion's multiplets.", "dipole_and_polarisability": "ωB97M-V without its VV10 term, in PySCF, with all electrons in x2c-TZVPPall and diffuse functions. The polarisability is the electronic part alone, from the dipole in small static fields."}, "checks_against_measurements": ["On 1 measured peak cross section of a transition metal's compound, BEB on Hartree–Fock's levels is off by 0.30 Å² (2.0%), but that is too few to judge. BEB on G₀W₀'s levels is off by 9.7%.", "The rates, and the cross sections away from the peak, aren't checked.", "On 23 measured first photoelectron bands of transition metals' compounds (mostly closed shells), G₀W₀ is off by a mean of 0.25 eV (2.6%) and at most 0.7 eV, which passes the limit of 5% that was set beforehand. Their deeper levels aren't checked.", "On 16 measured polarisabilities (of hydrides, halides, three metallocenes and OsO4), ωB97M-V is off by a mean of 0.31 Å³ (3.6%), which passes the limit of 6% that was set beforehand, as do its trends. It had no case like this one, so this counts as unchecked."], "doubts": ["Some of these results are doubtful; see the notes after them."], "vertical_ionisation_energy_eV": {"ωB97M-V": 6.43, "PBE0-D3(BJ)": 6.34, "r²SCAN-D4": 6.33, "B2GP-PLYP-D3(BJ)": 6.29, "CCSD(T)": 6.37}, "Hartree–Fock_orbitals_[binding_eV,kinetic_eV,electrons]": [[7.1, 23.1, 2, "moved to the ionisation energy"], [12.1, 22.8, 4], [12.4, 22.0, 4], [13.0, 26.0, 2], [13.6, 27.1, 2], [15.1, 36.8, 2], [19.3, 36.0, 4], [28.5, 15.6, 4], [33.3, 49.3, 2], [44.8, 43.5, 4], [45.3, 42.9, 2], [81.7, 33.1, 2], [425.2, 601.9, 2]], "BEB_cross_section_Å²": {"8 eV": 0.74, "10 eV": 1.6, "12 eV": 2.28, "15 eV": 4.35, "20 eV": 7.68, "30 eV": 11.8, "50 eV": 14.6, "70 eV": 14.9, "100 eV": 14.1, "200 eV": 10.8, "500 eV": 6.19, "1000 eV": 3.72}, "its_peak": {"eV": 64, "Å²": 14.9}, "BEB_rate_coefficient_for_Maxwellian_electrons_m³_per_s": {"kT = 2 eV": {"value": 1.8e-15, "with_the_methods'_highest_and_lowest_ionisation_energies": [1.8e-15, 2e-15]}, "kT = 3 eV": {"value": 8.1e-15, "with_the_methods'_highest_and_lowest_ionisation_energies": [8.1e-15, 8.7e-15]}, "kT = 5 eV": {"value": 3.4e-14, "with_the_methods'_highest_and_lowest_ionisation_energies": [3.4e-14, 3.5e-14]}, "kT = 10 eV": {"value": 1.3e-13, "with_the_methods'_highest_and_lowest_ionisation_energies": [1.3e-13, 1.3e-13]}}, "on_G₀W₀'s_levels": {"G₀W₀_levels_[binding_eV,kinetic_eV,electrons,make-up]": [[6.4, 22.3, 2, "49% Hf 5d, 42% Hf 6s"], [11.4, 23.2, 4, "96% Cl 3p"], [11.7, 22.2, 4, "90% Cl 3p"], [12.1, 26.9, 2, "85% Cl 3p"], [12.7, 28.1, 2, "70% Cl 3p"], [14.1, 35.7, 2, "65% N 2p"], [18.5, 36.8, 4, "66% N 2p, 31% H 1s"], [24.0, 15.7, 4, "90% Cl 3s"], [29.5, 50.1, 2, "60% N 2s, 35% H 1s"], [41.4, 43.4, 6, "99% Hf 5p", "DFT's"], [73.7, 33.7, 2, "99% Hf 5s", "DFT's"], [394.0, 601.4, 2, "100% N 1s", "DFT's"]], "BEB_cross_section_Å²": {"8 eV": 0.815, "10 eV": 1.71, "12 eV": 2.6, "15 eV": 5.2, "20 eV": 8.83, "30 eV": 13.3, "50 eV": 16.2, "70 eV": 16.4, "100 eV": 15.4, "200 eV": 11.7, "500 eV": 6.69, "1000 eV": 4.0}, "its_peak": {"eV": 62, "Å²": 16.5}, "BEB_rate_coefficient_for_Maxwellian_electrons_m³_per_s": {"kT = 2 eV": 2.1e-15, "kT = 3 eV": 9.3e-15, "kT = 5 eV": 3.9e-14, "kT = 10 eV": 1.5e-13}, "agreement": "Its first level, at 6.36 eV, is 1% below ωB97M-V's vertical ionisation energy. Its peak is 11% above that on Hartree–Fock's levels, and its rate at kT = 3 eV is 14% above theirs."}, "in_ωB97M-V": {"dipole_moment_D": 5.88, "mean_polarisability_Å³": 16.1}, "atoms_in_ωB97X-D3(BJ)_Å": "Hf 0.000 0.000 0.000; Cl -1.823 0.167 1.433; Cl 1.037 -1.897 -0.985; N 1.831 1.104 -1.342; H 1.899 2.115 -1.308; H 1.707 0.823 -2.313; H 2.717 0.712 -1.028", "notes_on_the_results": {"doubts": ["In ωB97M-V, HfCl2(NH3) is a mixture of spins (⟨S²⟩ is 0.24, against 0.00 for a pure singlet), and no energy is corrected for that."]}, "run_times": ["ωB97X-D3(BJ) relaxations of a neutral species, with its vibrations, and its single points in four functionals and with spin–orbit coupling, and its ions at that structure, its Hartree–Fock orbitals and its dipole in small fields, in PySCF (7 atoms): 1,879 s on 4 vCPUs (AMD EPYC).", "ωB97X-D3(BJ) single points of a neutral and its cation, with the neutral's Hartree–Fock orbitals and G0W0 levels, in PySCF (7 atoms): 120 s on 4 vCPUs (Intel Xeon)."]}